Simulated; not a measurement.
{"formula": "CuNiSe2", "space_group": "Pc", "property": "band gap", "method": {"name": "HSE06, without phonons or spin–orbit coupling", "program": "dft", "known_error": "In our tests HSE06 left no gap in two magnets that are measured to have one of about 1 eV or more."}, "notes": ["The calculation keeps the crystal's symmetry, so it could miss a gap that needs orbitals or charges to order, or atoms to pair.", "The remaining notes are on the crystal's structure and ground state.", "Without a U, r²SCAN can turn an insulating sulfide or selenide with moments into a metal, as r²SCAN did GaV₄S₈ in our tests, though most such metals had no gap in HSE06 either.", "r²SCAN can give a metal moments that are too large, or that the real one lacks, and can choose the wrong order."], "caution": "Some of these results are doubtful; see the notes after them.", "values": {"band_gap_eV": 0.0, "sizes_of_the_largest_moments_within_atomic_spheres_μB": {"Ni": 1.23, "Cu": 0.13}}, "structure": {"cell": {"a": 4.058, "b": 5.995, "c": 5.753, "beta": 106.44}, "sites": [["Cu", "2a", 0, 0.0404, 0], ["Ni", "2a", 0.3463, 0.4614, 0.0995], ["Se", "2a", 0.4275, 0.1902, 0.8074], ["Se", "2a", 0.9203, 0.3341, 0.2987]], "relaxed_in": "r²SCAN", "starting_structure": "a calculated one from the Alexandria database"}, "ground_state": {"method": "r²SCAN", "program": "dft", "energy_above_hull_meV_per_atom": 80, "band_gap_eV": 0.0, "magnetic_order": "ferromagnetic", "kind_of_order_is_decided_in_this_method": false}, "notes_on_the_results": {"notes": ["It isn't counted as a half-metal in HSE06: the minority spin has a gap of 0.34 eV, but the Fermi level lies at or beyond its lower edge.", "HSE06's run for the gap ends with other moments than the ground state's: the net moment per formula unit goes from 0.61 to 1.01 μB.", "The remaining notes are on the crystal's structure and ground state.", "Another structure of this formula, one from Alexandria in space group P-1, lies 46 meV per atom below the crystal.", "The magnetic order is undecided, since the lowest states are too close to rank with confidence."]}, "run_times": {"this_property": ["HSE06 single point with band energies, 2 runs (8 atoms, 126 k-points, bands at 11 k-points, spin-polarised): 1.8 min each on 16 vCPUs (AMD EPYC).", "PBEsol+U single point, 2 runs (8 atoms, 20 k-points, spin-polarised): 5 s each on 4 vCPUs (Intel Xeon).", "PBEsol+U search for the lowest filling of the orbitals (8 atoms, 20 k-points, spin-polarised, light settings): 14 s on 4 vCPUs (Intel Xeon).", "Together these used 58 vCPU-minutes."]}}